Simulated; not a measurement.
{"formula": "Y3PdO6", "space_group": "R-3", "property": "band gap and magnetic moments under pressure", "method": {"name": "r²SCAN, from cells of slightly less and more volume with the shape and atoms relaxed, at 0 K", "program": "dft", "known_error": "In our tests of r²SCAN on nine mostly stiff crystals without moments, the gap's dE/d ln V was on average 1.0 eV from the measured one and its dE/dP 7 meV per GPa, though a soft crystal's error per GPa can be many times that, and those tests say nothing of a magnet's slopes."}, "notes": ["The remaining notes are on the crystal's structure and ground state.", "r²SCAN can choose the wrong magnetic order, or give one to a crystal that really has none."], "caution": "The crystal's structure or ground state is in some doubt; see the notes after the results.", "values": {"gap_slope_with_pressure_meV_per_GPa": -20.8, "gap_slope_with_log_volume_eV": 3.07, "least_direct_gap_slope_with_log_volume_eV": 3.07, "log_moment_slope_with_log_volume": 0.12, "hydrostatic_bulk_modulus_GPa": 148}, "structure": {"cell": {"a": 9.504, "c": 10.855}, "sites": [["Y", "18f", 0.044, 0.268, 0.2044], ["Pd", "3a", 0, 0, 0], ["Pd", "3b", 0, 0, 0.5], ["O", "18f", 0.0286, 0.2272, 0.4039], ["O", "18f", 0.0291, 0.1804, 0.8845]], "relaxed_in": "r²SCAN", "starting_structure": "a calculated one from the Alexandria database"}, "ground_state": {"method": "r²SCAN", "program": "dft", "energy_above_hull_meV_per_atom": 87, "band_gap_eV": 1.22, "magnetic_order": "antiferromagnetic", "kind_of_order_is_decided_in_this_method": false}, "notes_on_the_results": {"notes": ["With 2% less and more volume (steps of 0.02 in ln V), and the shape and atoms relaxed, in the same magnetic order, the pressure changes by +3.09 and −2.82 GPa, which is a bulk modulus of 148 GPa. Each 1% of volume changes a by 0.36% and c by 0.29%.", "The r²SCAN gap changes by −62 meV when squeezed and by +61 meV when stretched, so dE/d ln V is 3.07 eV and dE/dP is −20.8 meV per GPa.", "The gap stays direct, so the least direct gap has nearly the same slope.", "The integral of the spin density's size, which is 0.11 μB per atom, changes by −0.24% when squeezed and by +0.23% when stretched, so d ln m/d ln V is 0.12.", "The remaining notes are on the crystal's structure and ground state.", "The magnetic order is undecided, since the lowest states are too close to rank with confidence.", "The gap depends on the order: in r²SCAN and on the same k-points, another state, with a net moment of 1.0 μB per formula unit, has a gap that is 0.08 eV narrower.", "Without a U, the gap in r²SCAN of a compound with moments on an open d shell can be several times too narrow."]}, "run_times": {"this_property": ["r²SCAN relaxation in a fixed cell, 5 runs (40 atoms, 4×4×4 k-mesh, spin-polarised): from 41 s (2 steps) to 92 s (5 steps) on 16 vCPUs, summing to 5.8 min.", "r²SCAN single point with band energies, 3 runs (40 atoms, 4×4×4 k-mesh, bands at 30 k-points, spin-polarised): 39 to 57 s each on 16 vCPUs (AMD EPYC), summing to 2.2 min.", "Together these used 2.1 vCPU-hours."]}}